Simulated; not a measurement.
{"formula": "BaAg2SiTe2Se2", "space_group": "Fmm2", "property": "effective masses", "method": {"name": "r²SCAN+rVV10 without spin–orbit coupling or phonons, as the bare bands' conductivity masses, averaged over each edge's carriers at 300 K", "program": "The DFT code and BoltzTraP2 26.3.1", "known_error": "In our tests against HSE06 with spin–orbit coupling, r²SCAN's mean masses were 8% off for the electrons of 12 semiconductors and 13% off for the holes of nine, which were mostly too light."}, "notes": ["A carrier's mass is the harmonic mean over directions.", "The distance to the next band is the least at one k-point, among the states within 0.1 eV of the edge.", "Coordinates of k are in the reciprocal axes of the conventional cell.", "The remaining notes are on the crystal's structure and ground state.", "r²SCAN+rVV10 puts Cu's and Ag's filled d levels too high, so such a compound's gap is typically 0.6 to 1.1 eV too narrow, and can close."], "structure": {"cell": {"a": 10.083, "b": 10.691, "c": 8.472}, "sites": [["Ag", "8b", 0.25, 0.25, 0], ["Ba", "4a", 0, 0, 0.2332], ["Si", "4a", 0, 0, 0.7167], ["Te", "8c", 0, 0.194, 0.8845], ["Se", "8d", 0.1884, 0, 0.5708]], "relaxed_in": "r²SCAN+rVV10", "starting_structure": "a calculated one from the Open Quantum Materials Database"}, "values": {"electron_mass_mₑ": 0.2, "electron_masses_by_direction_mₑ": {"along a": 0.16, "along b": 0.19, "along c": 0.33}, "electron_density_of_states_mass_mₑ": 0.21, "effective_density_of_conduction_states_at_300_K_per_cm3": 2.4e+18, "conduction_bottom_at": "Γ", "distance_to_the_next_conduction_band_eV": 1.52, "hole_mass_mₑ": 0.41, "hole_masses_by_direction_mₑ": {"along b": 0.28, "along a": 0.42, "along c": 0.66}, "hole_density_of_states_mass_mₑ": 0.42, "effective_density_of_valence_states_at_300_K_per_cm3": 6.8e+18, "valence_top_at": "zone-boundary point k = (0, 0, 1)", "distance_to_the_next_valence_band_eV": 1.15}, "ground_state": {"method": "r²SCAN+rVV10", "program": "dft", "energy_above_hull_meV_per_atom": 45, "magnetic_order": "none"}, "run_times": {"this_property": ["r²SCAN+rVV10 single point with band energies (8 atoms, 105 k-points, bands at 54 k-points): 21 s on 4 vCPUs (AMD EPYC).", "r²SCAN+rVV10 single point with band energies, 5 runs (8 atoms, 105 k-points): from 12 s (bands at 135 k-points) to 29 s (bands at 109 k-points) on 16 vCPUs, summing to 98 s.", "BoltzTraP2, band interpolation and Boltzmann transport (8 atoms, 2 bands, 353 irreducible k-points): 14 s on 4 vCPUs (Intel Xeon).", "Together these used 28 vCPU-minutes."]}}